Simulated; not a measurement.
{"formula": "Y4Mn5ZrO15", "space_group": "P1", "property": "magnetic ground state among collinear orders", "method": {"name": "r²SCAN+U (U = 1.7 eV on Mn)", "program": "dft", "known_error": "On oxides and halides with a U in our tests, it told rightly whether a magnet has a net moment or is an antiferromagnet in 158 of 184, missed measured ordered moments by 0.3 μB on average, and gave an order to 10 of 11 that really have none. Its competing phases and elements may have used any of our builds. Put on one zero, their energies agreed within 0.13 meV per atom in nine of ten, but about one magnetic run in fifty ended in another state."}, "notes": ["The moments are spins alone, and a site's is that within a sphere whose radius is about 0.4 of its atom's shortest bond.", "A label such as Mn1 counts that element's sites, in the structure's order.", "In our tests on oxides, the gap in r²SCAN with a U missed measured ones by 0.5 eV on average, and was about as often too wide as too narrow."], "caution": "Some of these results are doubtful; see the notes after them.", "structure": {"cell": {"a": 6.156, "b": 9.402, "c": 11.892, "alpha": 93.38, "beta": 104.8, "gamma": 109.2}, "sites": [["Y", "1a", 0, 0, 0], ["Y", "1a", 0.0716, 0.6917, 0.4555], ["Y", "1a", 0.1676, 0.3898, 0.9487], ["Y", "1a", 0.2987, 0.1029, 0.4964], ["Y", "1a", 0.5989, 0.1994, 0.9999], ["Y", "1a", 0.6767, 0.8927, 0.4668], ["Y", "1a", 0.7833, 0.5988, 0.9709], ["Y", "1a", 0.9029, 0.3062, 0.5062], ["Mn", "1a", 0.0687, 0.2495, 0.2284], ["Mn", "1a", 0.1036, 0.1294, 0.7279], ["Mn", "1a", 0.2678, 0.6484, 0.2164], ["Mn", "1a", 0.3215, 0.5554, 0.725], ["Mn", "1a", 0.4722, 0.0431, 0.2332], ["Mn", "1a", 0.5091, 0.9435, 0.7267], ["Mn", "1a", 0.6674, 0.4433, 0.2242], ["Mn", "1a", 0.6803, 0.3536, 0.729], ["Mn", "1a", 0.8588, 0.849, 0.2271], ["Mn", "1a", 0.892, 0.7485, 0.7196], ["Zr", "1a", 0.3623, 0.7938, 0.9494], ["Zr", "1a", 0.4717, 0.4918, 0.447], ["O", "1a", 0.0153, 0.7946, 0.9013], ["O", "1a", 0.0331, 0.3521, 0.7257], ["O", "1a", 0.1262, 0.0443, 0.2076], ["O", "1a", 0.1583, 0.2791, 0.3954], ["O", "1a", 0.1791, 0.6205, 0.0429], ["O", "1a", 0.2102, 0.1661, 0.8936], ["O", "1a", 0.2391, 0.5223, 0.5596], ["O", "1a", 0.2575, 0.7559, 0.7485], ["O", "1a", 0.3553, 0.4407, 0.253], ["O", "1a", 0.3656, 0.6684, 0.391], ["O", "1a", 0.3843, 0.9881, 0.0661], ["O", "1a", 0.3937, 0.9, 0.5618], ["O", "1a", 0.4012, 0.5893, 0.8885], ["O", "1a", 0.428, 0.1453, 0.7073], ["O", "1a", 0.5577, 0.8625, 0.2558], ["O", "1a", 0.5536, 0.421, 0.0606], ["O", "1a", 0.5699, 0.0973, 0.3992], ["O", "1a", 0.5938, 0.344, 0.5639], ["O", "1a", 0.6072, 0.9835, 0.895], ["O", "1a", 0.6491, 0.5501, 0.7533], ["O", "1a", 0.7266, 0.2444, 0.2065], ["O", "1a", 0.7255, 0.8085, 0.06], ["O", "1a", 0.7653, 0.4622, 0.3902], ["O", "1a", 0.7768, 0.6899, 0.541], ["O", "1a", 0.7786, 0.3669, 0.8923], ["O", "1a", 0.8251, 0.9543, 0.7193], ["O", "1a", 0.9245, 0.6495, 0.2337], ["O", "1a", 0.9881, 0.8927, 0.3916], ["O", "1a", 0.9966, 0.2326, 0.0643], ["O", "1a", 0.9934, 0.1078, 0.5643]], "relaxed_in": "r²SCAN+U (U = 1.7 eV on Mn)", "starting_structure": "a calculated one from the Materials Project"}, "values": {"magnetic_order": "antiferromagnetic", "kind_of_order_is_decided_in_this_method": true, "net_moment_μB_per_formula_unit": 0.0, "site_moments_μB": {"Mn1": [3.25, -3.25], "Mn2": [3.25, -3.25], "Mn3": [3.89, -3.89], "Mn4": [3.28, -3.28], "Mn5": [3.36, -3.36], "Mn6": [3.23, -3.23], "Mn7": [3.21, -3.21], "Mn8": [3.18, -3.18], "Mn9": [3.33, -3.33], "Mn10": [4.0, -4.0], "O2": [0.03, -0.03], "O21": [0.03, -0.03]}, "list_of_orders": [{"order": "spins opposed in none of the Mn4–Mn8 pairs at 3.39 Å, none of the Mn10–Mn4 pairs at 3.40 Å, none of the Mn10–Mn2 pairs at 3.42 Å, none of the Mn5–Mn9 pairs at 3.46 Å, half of the Mn2–Mn6 pairs at 3.49 Å and all of the Mn5–Mn6 pairs at 5.93 Å", "energy_meV_per_magnetic_atom": -16.0}, {"order": "spins opposed in all of the Mn4–Mn8 pairs at 3.39 Å, none of the Mn10–Mn4 pairs at 3.40 Å, none of the Mn10–Mn2 pairs at 3.42 Å, all of the Mn5–Mn9 pairs at 3.46 Å, none of the Mn2–Mn6 pairs at 3.49 Å and all of the Mn5–Mn6 pairs at 5.93 Å", "energy_meV_per_magnetic_atom": -13.5}, {"order": "spins opposed in all of the Mn4–Mn8 pairs at 3.39 Å, none of the Mn10–Mn4 pairs at 3.40 Å, all of the Mn10–Mn2 pairs at 3.42 Å, none of the Mn5–Mn9 pairs at 3.46 Å, none of the Mn2–Mn6 pairs at 3.49 Å and none of the Mn5–Mn6 pairs at 5.93 Å", "energy_meV_per_magnetic_atom": -12.9}, {"order": "the ground state's order (spins opposed in all of the Mn4–Mn8 pairs at 3.39 Å, none of the Mn10–Mn4 pairs at 3.40 Å, all of the Mn10–Mn2 pairs at 3.42 Å, none of the Mn5–Mn9 pairs at 3.46 Å, none of the Mn2–Mn6 pairs at 3.49 Å and all of the Mn5–Mn6 pairs at 5.93 Å)", "energy_meV_per_magnetic_atom": -12.9}, {"order": "parallel spins", "energy_meV_per_magnetic_atom": 0}]}, "ground_state": {"method": "r²SCAN+U", "program": "dft", "energy_above_hull_meV_per_atom": 18}, "notes_on_the_results": {"notes": ["By their coarse meshes of k-points, the list's energies can be several meV off.", "Spins are opposed in all of the Mn4–Mn8 pairs at 3.35 Å and in all of the Mn10–Mn2 pairs at 3.37 Å.", "This is the lowest state found from 56 collinear starts. The list's distances and energies, per Mn, are from rougher runs with fewer k-points, on the structure relaxed from parallel spins. With the two compared states relaxed and with the full k-points, this state lies 18.8 meV per Mn below parallel spins. The order that is lowest in the list ends 1.4 meV per Mn above this one. The list leaves out further states, from −12.9 up.", "The electrons with a U may settle in several states, and this is the lowest that a search found in this cell."]}}